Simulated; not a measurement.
{"formula": "CuNb3O8", "space_group": "P2_1/c", "property": "formation and cohesive energy", "units": {"formation energy": "eV per atom", "cohesive energy": "eV per atom"}, "notes": ["These energies are for 0 K, without zero-point motion, and without spin–orbit coupling unless their method names it.", "The starting structure is a calculated one from the Materials Project, with 48 atoms in the primitive cell.", "A method without structure_from relaxed the crystal itself. Its time sums all of its runs on this crystal, with any search of magnetic orders. A method with structure_from starts from that ground state, whose runs its time leaves out, and so does one with relaxed_again_from, which then relaxes the crystal by its own method. Runs on elements and free atoms, which many crystals share, are mostly left out too. Machines differ, so like runs' times can differ severalfold. K-points are counted before symmetry."], "calculated": {"the local density approximation": [{"method": "LDA", "program": "our DFT code", "notes": ["Its PAW files were made for PBE, and in tests two programs' LDA formation energies typically differed by 0.01 eV per atom, and by 0.02 in oxides."], "values": {"formation energy": -2.658}, "vCPU_hours": 1.1, "longest_run": "Our DFT code, LDA single point with band energies (48 atoms, 50 k-points, bands at 93 k-points): 49 s on 16 vCPUs (AMD EPYC)"}], "GGAs": [{"method": "BLYP", "program": "our DFT code", "values": {"formation energy": -2.496}, "vCPU_hours": 1.6, "longest_run": "Our DFT code, BLYP single point with band energies (48 atoms, 40 k-points, bands at 102 k-points): 2.5 min on 16 vCPUs (Intel Xeon)"}, {"method": "PBE", "program": "VASP 6.6.1", "values": {"formation energy": -2.338}}, {"method": "PBE", "program": "our DFT code", "values": {"formation energy": -2.334}, "vCPU_hours": 1.7, "longest_run": "Our DFT code, PBE single point with band energies (48 atoms, 40 k-points, bands at 101 k-points): 2.0 min on 16 vCPUs (Intel Xeon)"}, {"method": "PBEsol", "program": "our DFT code", "values": {"formation energy": -2.393}, "vCPU_hours": 1.4, "longest_run": "Our DFT code, PBEsol relaxation (48 atoms, 36 k-points, 7 steps): 69 s on 16 vCPUs (Intel Xeon)"}, {"method": "PBEsol", "program": "VASP 6.6.1", "values": {"formation energy": -2.402}}, {"method": "revPBE", "program": "our DFT code", "values": {"formation energy": -2.187}, "vCPU_hours": 1.4, "longest_run": "Our DFT code, revPBE relaxation (48 atoms, 36 k-points, 9 steps): 85 s on 16 vCPUs (Intel Xeon)"}, {"method": "RPBE", "program": "our DFT code", "values": {"formation energy": -2.182}, "vCPU_hours": 1.8, "longest_run": "Our DFT code, RPBE single point with band energies (48 atoms, 40 k-points, bands at 102 k-points): 2.2 min on 16 vCPUs (Intel Xeon)"}], "GGAs with dispersion forces": [{"method": "BEEF-vdW", "program": "VASP 6.6.1", "values": {"formation energy": -2.345}}, {"method": "optB86b-vdW", "program": "VASP 6.6.1", "values": {"formation energy": -2.508}}, {"method": "optB88-vdW", "program": "VASP 6.6.1", "values": {"formation energy": -2.604}}, {"method": "PBE+D3", "program": "our DFT code", "values": {"formation energy": -2.33}, "vCPU_hours": 1.1, "longest_run": "Our DFT code, PBE+D3 single point with band energies (48 atoms, 48 k-points, bands at 102 k-points): 1.8 min on 16 vCPUs (AMD EPYC)"}, {"method": "rev-vdW-DF2", "program": "VASP 6.6.1", "values": {"formation energy": -2.499}}, {"method": "revPBE+D3", "program": "our DFT code", "values": {"formation energy": -2.19}, "vCPU_hours": 1.7, "longest_run": "Our DFT code, revPBE+D3 single point with band energies (48 atoms, 48 k-points, bands at 102 k-points): 2.9 min on 16 vCPUs (AMD EPYC)"}, {"method": "rVV10", "program": "VASP 6.6.1", "values": {"formation energy": -2.552}}, {"method": "vdW-DF-cx", "program": "VASP 6.6.1", "values": {"formation energy": -2.438}}, {"method": "vdW-DF2", "program": "VASP 6.6.1", "values": {"formation energy": -2.702}}, {"method": "vdW-DF3-opt2", "program": "VASP 6.6.1", "values": {"formation energy": -2.535}}], "meta-GGAs": [{"method": "LAK", "program": "VASP 6.6.1", "values": {"formation energy": -2.665}}, {"method": "MS2", "program": "VASP 6.6.1", "values": {"formation energy": -2.38}}, {"method": "revTPSS", "program": "VASP 6.6.1", "notes": ["In our tests this functional took one or more elements, which it isn't run on, to energies that seem too low by over 0.1 eV per atom. A compound could do the same."], "values": {"formation energy": -2.292}}, {"method": "r²SCAN", "program": "our DFT code", "values": {"formation energy": -2.573, "cohesive energy": 6.4}, "vCPU_hours": 0.91, "longest_run": "Our DFT code, r²SCAN single point with band energies (48 atoms, 48 k-points, bands at 102 k-points): 53 s on 16 vCPUs (AMD EPYC)"}, {"method": "r²SCAN", "program": "VASP 6.6.1", "values": {"formation energy": -2.584, "cohesive energy": 6.38}}, {"method": "r²SCAN+D3", "program": "our DFT code", "values": {"formation energy": -2.574}, "vCPU_hours": 1.2, "longest_run": "Our DFT code, r²SCAN+D3 single point (48 atoms, 18 k-points, spin-polarised): 58 s on 16 vCPUs (AMD EPYC)"}, {"method": "r²SCAN+D4", "program": "our DFT code", "values": {"formation energy": -2.615}, "vCPU_hours": 1.2, "longest_run": "Our DFT code, r²SCAN+D4 single point (48 atoms, 96 k-points): 84 s on 16 vCPUs (AMD EPYC)"}, {"method": "r²SCAN+rVV10", "program": "our DFT code", "values": {"formation energy": -2.617, "cohesive energy": 6.55}, "vCPU_hours": 2.3, "longest_run": "Our DFT code, r²SCAN+rVV10 single point with band energies (48 atoms, 48 k-points, bands at 103 k-points): 2.6 min on 16 vCPUs (AMD EPYC)"}, {"method": "SCAN", "program": "VASP 6.6.1", "values": {"formation energy": -2.593}}], "hybrid functionals": [{"method": "B3LYP", "program": "our DFT code", "values": {"formation energy": -2.624}, "vCPU_hours": 11, "longest_run": "Our DFT code, B3LYP single point (48 atoms, 18 k-points, spin-polarised): 5.1 min on 32 vCPUs (AMD EPYC)"}, {"method": "HSE06", "program": "our DFT code", "values": {"formation energy": -2.434}, "vCPU_hours": 9.7, "longest_run": "Our DFT code, HSE06 single point (48 atoms, 18 k-points, spin-polarised): 7.9 min on 32 vCPUs (Intel Xeon)"}, {"method": "HSE06+D3", "program": "our DFT code", "values": {"formation energy": -2.383}, "vCPU_hours": 14, "longest_run": "Our DFT code, HSE06+D3 single point (48 atoms, 18 k-points, spin-polarised): 8.4 min on 32 vCPUs (Intel Xeon)"}, {"method": "HSEsol", "program": "our DFT code", "values": {"formation energy": -2.496}, "vCPU_hours": 31, "longest_run": "Our DFT code, HSEsol relaxation (48 atoms, 18 k-points, 10 steps): 19 min on 32 vCPUs (AMD EPYC)"}, {"method": "PBE0", "program": "our DFT code", "values": {"formation energy": -2.456}, "vCPU_hours": 12, "longest_run": "Our DFT code, PBE0 single point (48 atoms, 18 k-points, spin-polarised): 5.7 min on 32 vCPUs (AMD EPYC)"}, {"method": "r²SCAN0", "program": "our DFT code", "values": {"formation energy": -2.621}, "vCPU_hours": 11, "longest_run": "Our DFT code, r²SCAN0 single point (48 atoms, 18 k-points, spin-polarised): 6.0 min on 32 vCPUs (AMD EPYC)"}, {"method": "r²SCANh", "program": "our DFT code", "values": {"formation energy": -2.588}, "vCPU_hours": 14, "longest_run": "Our DFT code, r²SCANh single point (48 atoms, 18 k-points, spin-polarised): 12 min on 32 vCPUs (AMD EPYC)"}]}, "without_a_value": [{"methods": ["AM05 in VASP"], "why": "It ran, and gave no value of this that we count. Its report says: Elemental O couldn't be calculated in AM05, so there is no formation energy."}, {"methods": ["r²SCAN in ABINIT"], "why": "It gave no result. Our own script stopped ABINIT's run of band energies, because its log had been silent for 30 minutes. But ABINIT logs only the first k-point of such a run, so it was probably still working. That is listed as an error, though the stop was ours."}, {"methods": ["r²SCAN-L in VASP"], "why": "Our set-up doesn't run it."}, {"methods": ["OFR2 in VASP"], "why": "Our set-up doesn't run it."}], "notes_on_the_results": {"notes_on_several_methods": [{"methods": ["r²SCAN", "r²SCAN+D3", "r²SCAN+D4", "r²SCAN+rVV10"], "note": "r²SCAN binds monovalent Cu in oxides too weakly against divalent Cu and the metal."}]}}